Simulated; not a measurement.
{"formula": "C10H4Br4N2", "space_group": "Cc", "property": "relaxed structure and formation energy", "method": {"name": "r²SCAN+rVV10", "program": "dft", "known_error": "On molecular and organic crystals with hydrogen in our tests, none with a Hubbard U, it put 14 formation energies 0.1 eV per atom below their measured enthalpies, and made volumes 5% too small, on average. Its competing phases and elements may have used any of our builds. Put on one zero, their energies agreed within 0.13 meV per atom in nine of ten, but about one magnetic run in fifty ended in another state."}, "notes": ["The hull is built from a list of measured and predicted phases of these elements, in the same method. Most of those were relaxed by a learned potential and then loosely by DFT, which in a few left the potential's cell as it was.", "The formation energy leaves out zero-point energy, which matters with so much hydrogen.", "The cohesive energy is relative to free atoms, and not to free molecules.", "An organic compound can lie far above the hull and still keep, since its bonds change only over high barriers.", "The groups are judged by their atoms' distances, and leave out bonds to metals.", "A label such as C1 counts that element's sites, in the structure's order.", "The formation energy is relative to graphite, H₂ molecules, N₂ molecules and solid Br₂.", "Our list of phases has no other structure of this formula, so none was compared.", "In a crystal of molecules, the gap in r²SCAN+rVV10 was typically 35 to 45% narrower than by G₀W₀ in our tests."], "values": {"formation_energy_eV_per_atom": 0.105, "energy_above_hull_meV_per_atom": 294, "cohesive_energy_eV_per_atom": 4.99, "band_gap_eV": 3.4, "gap_is_direct": false, "least_direct_gap_eV": 3.48, "density_g_per_cm3": 2.63, "volume_Å3_per_atom": 14.9, "magnetic_order": "none", "covalent_groups_of_non_metals_per_formula_unit": {"C10H4Br4N2": 1}, "dimensions_of_bonding": 0, "is_polar": true, "nearest_neighbours_Å": {"C–H": 1.08, "C–N": 1.32, "C–C": 1.38, "C–Br": 1.9}, "neighbours": {"C1, C4, C5 and C6": "1 N at 1.32 Å, 1 C at 1.38 to 1.40 Å (N–C–C 124 to 125°) and 1 Br at 1.90 to 1.91 Å", "C2 and C10": "3 C at 1.40 to 1.47 Å", "C3, C7, C8 and C9": "1 H at 1.08 Å and 2 C at 1.38 to 1.40 Å (C–C–C 116 to 121°)", "H1, H2, H3 and H4": "1 C at 1.08 Å", "N1 and N2": "2 C at 1.32 Å (117 to 118° apart)", "Br1, Br2, Br3 and Br4": "1 C at 1.90 to 1.91 Å"}, "lowest_mixture_of_other_formulas": [{"formula": "C", "share_of_atoms": 0.5}, {"formula": "NH4Br3", "space_group": "Pnma", "share_of_atoms": 0.4, "formation_energy_eV_per_atom": -0.467, "structure_is_by_analogy": true}, {"formula": "N2", "space_group": "P4_2/mnm", "share_of_atoms": 0.05, "formation_energy_eV_per_atom": -0.047, "structure_is_from": "the Materials Project"}, {"formula": "Br2", "share_of_atoms": 0.05}], "energy_above_that_mixture_meV_per_atom": 294}, "measured": ["Measured at 110 K: a = 8.111 Å, b = 20.376 Å, c = 8.266 Å and β = 117.05° (Journal of Organic Chemistry, 2010; COD 4025413). The relaxed volume is 2.0% smaller. In the measured cell, the relaxed fractional coordinates put every atom but H within 0.06 Å of its measured place, and every H within 0.16 Å. A measured place of H is often rough, above all where it was found with X-rays, which hardly see H and put it too near the atom that it is bonded to.", "Measured: volume 15.21 Å³/atom (110 K, diffraction)."], "structure": {"cell": {"a": 7.974, "b": 20.339, "c": 8.208, "beta": 116.44}, "sites": [["C", "4a", 0, 0.0086, 0], ["C", "4a", 0.0271, 0.0761, 0.0345], ["C", "4a", 0.1874, 0.0937, 0.1916], ["C", "4a", 0.2186, 0.3125, 0.1539], ["C", "4a", 0.2257, 0.275, 0.4142], ["C", "4a", 0.2637, 0.0185, 0.7509], ["C", "4a", 0.3097, 0.0465, 0.303], ["C", "4a", 0.3393, 0.3259, 0.5164], ["C", "4a", 0.3356, 0.3651, 0.2381], ["C", "4a", 0.3967, 0.3719, 0.4255], ["H", "4a", 0.2155, 0.1455, 0.2244], ["H", "4a", 0.384, 0.3291, 0.6614], ["H", "4a", 0.3809, 0.3982, 0.1624], ["H", "4a", 0.4346, 0.0595, 0.4244], ["N", "4a", 0.1136, 0.0373, 0.6049], ["N", "4a", 0.1647, 0.268, 0.2375], ["Br", "4a", 0.1304, 0.2989, 0.8991], ["Br", "4a", 0.1583, 0.2074, 0.5336], ["Br", "4a", 0.2821, 0.4761, 0.7984], ["Br", "4a", 0.4229, 0.0871, 0.8956]], "relaxed_in": "r²SCAN+rVV10", "before_relaxation": {"source": "a measured one from the Crystallography Open Database", "space_group": "Cc", "cell": {"a": 8.111, "b": 20.376, "c": 8.266, "beta": 117.05}, "sites": [["C", "4a", 0, 0.0082, 0], ["C", "4a", 0.0293, 0.0755, 0.0349], ["C", "4a", 0.1897, 0.0931, 0.1901], ["C", "4a", 0.2236, 0.3122, 0.1553], ["C", "4a", 0.2299, 0.276, 0.415], ["C", "4a", 0.2632, 0.0195, 0.7485], ["C", "4a", 0.3121, 0.0455, 0.3003], ["C", "4a", 0.3404, 0.3271, 0.5159], ["C", "4a", 0.3398, 0.3648, 0.2398], ["C", "4a", 0.3997, 0.3723, 0.4266], ["H", "4a", 0.2156, 0.1381, 0.2208], ["H", "4a", 0.3749, 0.3313, 0.6417], ["H", "4a", 0.3771, 0.3944, 0.1739], ["H", "4a", 0.4229, 0.0567, 0.4051], ["N", "4a", 0.1135, 0.0382, 0.6046], ["N", "4a", 0.1684, 0.2678, 0.2376], ["Br", "4a", 0.1367, 0.2985, 0.9027], ["Br", "4a", 0.1594, 0.2098, 0.5318], ["Br", "4a", 0.284, 0.4764, 0.8002], ["Br", "4a", 0.4217, 0.0876, 0.8925]]}}, "notes_on_the_results": {"notes": ["DFT reaches this structure both by itself and after a learned potential has taken the relaxation's first steps. No distortion of lower symmetry was looked for, except any that an order of spins or orbitals brings, so the crystal may be unstable against one.", "The strongest bonds, judged by their lengths, form separate C₁₀H₄N₂Br₄ groups, and the shortest contact between those is H–N at 2.48 Å. Between atoms other than H it is C–N at 3.08 Å.", "No moments survive from a start with parallel spins.", "The band gap is indirect, from a point near k = (0.39, 0, −0.57) to the zone-boundary point k = (0, 1, 0). The least direct gap lies at a point near k = (0.4, 1, −0.27). Here k is in the reciprocal axes of the conventional cell."]}, "run_times": {"relaxation_and_ground_state": ["The learned potential PET-MAD, first guess at the structure, which DFT may not use (40 atoms): 20 s on 4 vCPUs (AMD EPYC).", "r²SCAN+rVV10 single point, 2 runs (40 atoms, 20 k-points, spin-polarised): 25 to 27 s each on 16 vCPUs (Intel Xeon).", "r²SCAN+rVV10 relaxation, 3 runs (40 atoms): from 17 s (12 k-points, 8 steps) to 59 s (20 k-points, 10 steps) on 16 vCPUs (Intel Xeon), summing to 1.9 min.", "r²SCAN+rVV10 single point with band energies, 2 runs (40 atoms, 20 k-points): 10 s (bands at 27 k-points) and 14 s (bands at 57 k-points) on 16 vCPUs (AMD EPYC).", "Together these used 52 vCPU-minutes."]}}